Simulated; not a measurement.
{"formula": "Zr6Bi2P", "space_group": "P-62m", "property": "orbital make-up of the electronic states", "method": {"name": "r²SCAN, with Löwdin's projections of the states", "program": "our DFT code", "known_error": "In our tests on 61 crystals, our DFT code and VASP agreed within 0.05 eV on a centre and 1 point on a share nine times in ten, but another choice of orbitals often changes a share by 10 to 60% of itself, and typically moves a centre by 0.1 eV, or by 0.3 for an early metal's d and 0.7 for a metal's p."}, "notes": ["Our DFT code projects the states on free atoms' orbitals, made orthogonal by Löwdin's method, and our own script averages over energy, so counts and shares are approximate.", "A shell's centre is the mean energy of the middle 80% of its filled states, over all its element's atoms, and its marks are the means around their 10% and 90% points. Its count includes its share of the bonds, so a formally empty shell has one too.", "Energies are from the Fermi level, and states are counted down to −17 eV. A shell may have gaps between its marks, so its centre is a mean and needn't be a level. Weight in a distant band can pull a mark far out, and the centre too.", "Densities of states are of both spins, and are converged to about 5%, except beside narrow peaks and in dips. Those at the Fermi level are averaged over about 0.1 eV, so beside a steep edge they take in its tail.", "The rest of the states lies in shells that aren't named, such as most elements' outer s, or in no orbital, as between the atoms. Most metals' empty p shells aren't projected on, so their neighbours' counts and shares take in part of that weight.", "These states are calculated without spin–orbit coupling, which would split Bi 6p."], "values": {"filled_shells": {"Zr 4d": {"electrons_per_atom": 3.2, "centre_eV": -1.98, "lower_mark_eV": -5.5, "upper_mark_eV": -0.5}, "Bi 6s": {"electrons_per_atom": 1.6, "centre_eV": -12.02, "lower_mark_eV": -12.5, "upper_mark_eV": -10.6}, "Bi 6p": {"electrons_per_atom": 3.6, "centre_eV": -3.77, "lower_mark_eV": -5.3, "upper_mark_eV": -1.9}, "P 3p": {"electrons_per_atom": 3.6, "centre_eV": -4.49, "lower_mark_eV": -5.4, "upper_mark_eV": -3.2}}, "states_at_the_fermi_level_per_eV_per_atom": 0.71, "mean_states_per_eV_per_atom_in_ranges_from_the_fermi_level": {"−1.5 to 0 eV": 0.85, "−0.3 to 0 eV": 0.62, "0 to 0.3 eV": 0.85, "0 to 1.5 eV": 0.72}, "shares_at_the_fermi_level_percent": {"Zr 4d": 87, "Bi 6p": 4, "P 3p": 2, "Bi 6s": 1, "the rest": 7}, "states_at_the_fermi_level_per_eV_per_atom_of_its_element": {"Zr 4d": 0.93, "Bi 6s": 0.016, "Bi 6p": 0.12, "P 3p": 0.12}}, "structure": {"cell": {"a": 7.711, "c": 3.864}, "sites": [["Zr", "3f", 0.2376, 0, 0], ["Zr", "3g", 0.625, 0, 0.5], ["Bi", "2c", "1/3", "2/3", 0], ["P", "1b", 0, 0, 0.5]], "relaxed_in": "r²SCAN", "starting_structure": "a calculated one from the Open Quantum Materials Database"}, "ground_state": {"method": "r²SCAN", "program": "our DFT code", "energy_above_hull_meV_per_atom": 0, "magnetic_order": "none"}, "notes_on_the_results": {"notes": ["Within 1.5 eV of the Fermi level the density of states, per eV and atom and averaged over about 0.1 eV, is highest (1.88) at −1.45 eV. It stays above half of that from −1.68 to −0.98 eV, which reaches beyond those 1.5 eV. Within 1.5 eV of the Fermi level it is lowest (0.28) at −0.40 eV."]}, "run_times": {"this_property": ["Our DFT code, r²SCAN single point with density of states (9 atoms, 324 k-points, 1,700-point k-mesh for the density of states): 28 s on 16 vCPUs (AMD EPYC)."]}}